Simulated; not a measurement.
{"series": "Reduction of M(V) with 3 × fluoride, at a net charge of 0, to M(IV), with a proton for each electron", "what_changes": "the element M", "about": "These values are gathered from the members' own records, and the series may have further members that aren't given here. A pair of members is compared in the methods that have both. The methods disagree on it if two put it in opposite orders, each by more than any stated margin, and it's otherwise too close to tell if one is within that margin. Signs are counted likewise. A percentage is null where the mean size is within the margin. Agreement between methods doesn't show that they're right.", "quantities": [{"quantity": "standard potential against the hydrogen electrode, in V, with 12 outer waters", "methods_and_checks": ["Single points in def2-TZVPD and SMD water, with any CCSD(T) in a local approximation (DLPNO) and near its basis limit, on B3LYP-D4's structures and vibrations of the lowest forms that a learned potential proposed, at 25 °C. Any CCSD(T) has ωB97M-V's outer waters. All methods share their arrangements, which scatter by about 6 kJ/mol a solute, so small differences between members may be chance. Against 76 potentials that were measured, or follow from measured constants, ωB97M-V's values with 12 outer waters were 0.20 V off on average (34% of their mean size), with a mean error of +0.12. The other methods' average misses were: PBE0-D3(BJ) 0.19, r²SCAN-D4 0.31, CCSD(T) 0.08 (on 12). Between like-charged cases that differ only in the ion or the ligand, the 104 changes were off by 35% of their measured mean size, and 96% of the 83 of 0.2 V or more had the right sign. Within one oxidation state, the 46 changes were off by 14% of their measured mean size, and 100% of the 35 of 0.2 V or more had the right sign. The check of ωB97M-V, whose marks were 0.3 V, 50% and 85%, was passed."], "members": [{"member": "V", "note": "[VOF₃(H₂O)₂] + H⁺ + e⁻ ⇌ [VF₃(OH)(H₂O)₂]. Its record lists a doubt.", "ωB97M-V": 0.95, "PBE0-D3(BJ)": 0.79, "r²SCAN-D4": 0.25}, {"member": "Mo", "note": "[MoOF₃(H₂O)₂] + H⁺ + e⁻ ⇌ [MoF₃(OH)(H₂O)₂].", "ωB97M-V": -0.2, "PBE0-D3(BJ)": -0.3, "r²SCAN-D4": -0.58}, {"member": "W", "note": "[WOF₃(H₂O)₂] + H⁺ + e⁻ ⇌ [WF₃(OH)(H₂O)₂].", "ωB97M-V": -0.78, "PBE0-D3(BJ)": -0.78, "r²SCAN-D4": -1.01}], "agreement": {"margin": 0.05, "all methods": {"on_each_member's_sign": {"agree": 3, "disagree": 0}, "on_each_pair's_order": {"agree": 3, "disagree": 0}}, "PBE0-D3(BJ) against ωB97M-V": {"on_each_member's_sign": {"agree": 3, "disagree": 0}, "on_each_pair's_order": {"agree": 3, "disagree": 0}, "mean_difference": -0.0867, "mean_absolute_difference_as_percent_of_the_mean_size": 13.5, "mean_absolute_difference_in_changes_between_members_as_percent_of_their_mean_size": 9.2}, "r²SCAN-D4 against ωB97M-V": {"on_each_member's_sign": {"agree": 3, "disagree": 0}, "on_each_pair's_order": {"agree": 3, "disagree": 0}, "mean_difference": -0.437, "mean_absolute_difference_as_percent_of_the_mean_size": 67.9, "mean_absolute_difference_in_changes_between_members_as_percent_of_their_mean_size": 27.2}}}, {"quantity": "standard potential against the hydrogen electrode, in V, with no outer waters", "methods_and_checks": ["Single points in def2-TZVPD and SMD water, with any CCSD(T) in a local approximation (DLPNO) and near its basis limit, on B3LYP-D4's structures and vibrations of the lowest forms that a learned potential proposed, at 25 °C. Each species' form was chosen by ωB97M-V, allowing for outer waters, and so needn't be its lowest without them, or in another method. Against 76 potentials that were measured, or follow from measured constants, ωB97M-V's values with no outer waters were 0.47 V off on average (83% of their mean size), with a mean error of +0.43. The other methods' average misses were: PBE0-D3(BJ) 0.36, r²SCAN-D4 0.27, LC-ωPBE-D3(BJ) 0.44, CCSD(T) 0.29 (on 12). Between like-charged cases that differ only in the ion or the ligand, the 104 changes were off by 29% of their measured mean size, and 99% of the 83 of 0.2 V or more had the right sign. Within one oxidation state, the 46 changes were off by 18% of their measured mean size, and 100% of the 35 of 0.2 V or more had the right sign. The check of ωB97M-V, whose marks were 0.3 V, 50% and 85%, was missed."], "members": [{"member": "V", "note": "[VOF₃(H₂O)₂] + H⁺ + e⁻ ⇌ [VF₃(OH)(H₂O)₂]. Its record lists a doubt.", "ωB97M-V": 0.94, "PBE0-D3(BJ)": 0.84, "r²SCAN-D4": 0.29, "LC-ωPBE-D3(BJ)": 0.89}, {"member": "Mo", "note": "[MoOF₃(H₂O)₂] + H⁺ + e⁻ ⇌ [MoF₃(OH)(H₂O)₂].", "ωB97M-V": -0.16, "PBE0-D3(BJ)": -0.24, "r²SCAN-D4": -0.51, "LC-ωPBE-D3(BJ)": -0.1}, {"member": "W", "note": "[WOF₃(H₂O)₂] + H⁺ + e⁻ ⇌ [WF₃(OH)(H₂O)₂].", "ωB97M-V": -0.75, "PBE0-D3(BJ)": -0.81, "r²SCAN-D4": -1.03, "LC-ωPBE-D3(BJ)": -0.69}], "agreement": {"margin": 0.05, "all methods": {"on_each_member's_sign": {"agree": 3, "disagree": 0}, "on_each_pair's_order": {"agree": 3, "disagree": 0}}, "PBE0-D3(BJ) against ωB97M-V": {"on_each_member's_sign": {"agree": 3, "disagree": 0}, "on_each_pair's_order": {"agree": 3, "disagree": 0}, "mean_difference": -0.08, "mean_absolute_difference_as_percent_of_the_mean_size": 13.0, "mean_absolute_difference_in_changes_between_members_as_percent_of_their_mean_size": 2.4}, "r²SCAN-D4 against ωB97M-V": {"on_each_member's_sign": {"agree": 3, "disagree": 0}, "on_each_pair's_order": {"agree": 3, "disagree": 0}, "mean_difference": -0.427, "mean_absolute_difference_as_percent_of_the_mean_size": 69.2, "mean_absolute_difference_in_changes_between_members_as_percent_of_their_mean_size": 21.9}, "LC-ωPBE-D3(BJ) against ωB97M-V": {"on_each_member's_sign": {"agree": 3, "disagree": 0}, "on_each_pair's_order": {"agree": 3, "disagree": 0}, "mean_difference": 0.0233, "mean_absolute_difference_as_percent_of_the_mean_size": 9.2, "mean_absolute_difference_in_changes_between_members_as_percent_of_their_mean_size": 6.5}}}]}